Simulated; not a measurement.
{"formula": "LaAuTe2", "space_group": "Pbcm", "property": "orbital make-up of the electronic states", "method": {"name": "r²SCAN+rVV10, with Löwdin's projections of the states", "program": "our DFT code", "known_error": "In our tests on 61 crystals, our DFT code and VASP agreed within 0.05 eV on a centre and 1 point on a share nine times in ten, but another choice of orbitals often changes a share by 10 to 60% of itself, and typically moves a centre by 0.1 eV, or by 0.3 for an early metal's d and 0.7 for a metal's p."}, "notes": ["Our DFT code projects the states on free atoms' orbitals, made orthogonal by Löwdin's method, and our own script averages over energy, so counts and shares are approximate.", "A shell's centre is the mean energy of the middle 80% of its filled states, over all its element's atoms, and its marks are the means around their 10% and 90% points. Its count includes its share of the bonds, so a formally empty shell has one too.", "Energies are from the valence-band top, and states are counted down to −12 eV, or −17 for La 5d, Te 5s and Te 5p. A shell may have gaps between its marks, so its centre is a mean and needn't be a level. Weight in a distant band can pull a mark far out, and the centre too.", "The shares of the highest filled and the lowest empty state are means over any states that are degenerate with them. Those within 0.3 eV can differ, since a flatter band nearby can outweigh that state.", "The rest of the states lies in shells that aren't named, such as most elements' outer s, or in no orbital, as between the atoms. Most metals' empty p shells aren't projected on, so their neighbours' counts and shares take in part of that weight.", "The d shell of La is wide enough to take in part of the neighbours' states, so its weight in the filled states can be too high.", "The f shell of La is empty in the free atom, so its count is mixed in from other states, and its weight in the filled states depends much on the projection.", "r²SCAN puts the empty f levels of La too low, so their share of the lowest empty states can be too high.", "These states are calculated without spin–orbit coupling, which would split Au 5d and Te 5p.", "The remaining notes are on the crystal's structure and ground state.", "Without spin–orbit coupling, a narrow gap in r²SCAN+rVV10 of a compound of Sb, Te, Hg or Tl can be too wide as well as too narrow.", "With spin–orbit coupling a gap in r²SCAN+rVV10 is usually too narrow, so it needn't be nearer the real one than the gap without."], "structure": {"cell": {"a": 6.837, "b": 8.085, "c": 8.445}, "sites": [["La", "4d", 0.1765, 0.0449, 0.25], ["Au", "4c", 0.4927, 0.25, 0], ["Te", "4c", 0.9083, 0.25, 0], ["Te", "4d", 0.3655, 0.4229, 0.25]], "relaxed_in": "r²SCAN+rVV10", "starting_structure": "a calculated one from the Open Quantum Materials Database"}, "values": {"filled_shells": {"La 5d": {"electrons_per_atom": 1.9, "centre_eV": null, "lower_mark_eV": null, "upper_mark_eV": -0.7}, "La 4f": {"electrons_per_atom": 0.2, "centre_eV": -1.34, "lower_mark_eV": -4.4, "upper_mark_eV": -0.4}, "Au 5d": {"electrons_per_atom": 9.7, "centre_eV": -3.94, "lower_mark_eV": -5.0, "upper_mark_eV": -2.2}, "Te 5s": {"electrons_per_atom": 1.7, "centre_eV": -10.9, "lower_mark_eV": -11.5, "upper_mark_eV": -8.0}, "Te 5p": {"electrons_per_atom": 4.4, "centre_eV": -2.36, "lower_mark_eV": -4.9, "upper_mark_eV": -0.6}}, "shares_within_0.3_eV_of_the_valence_band_top_percent": {"Te 5p": 67, "La 5d": 12, "Au 5d": 11, "La 4f": 4, "Te 5s": 1, "the rest": 5}, "shares_within_0.3_eV_of_the_conduction_band_bottom_percent": {"La 5d": 48, "Te 5p": 14, "La 4f": 6, "Au 5d": 5, "Te 5s": 2, "the rest": 24}, "shares_of_the_highest_filled_state_percent": {"Te 5p": 84, "La 4f": 6, "Au 5d": 6, "La 5d": 2, "the rest": 2}, "shares_of_the_lowest_empty_state_percent": {"La 5d": 40, "Te 5p": 13, "La 4f": 5, "Au 5d": 5, "Te 5s": 3, "the rest": 34}}, "ground_state": {"method": "r²SCAN+rVV10", "program": "our DFT code", "energy_above_hull_meV_per_atom": 25, "magnetic_order": "none"}, "notes_on_the_results": {"notes": ["Part of La 5d lies far down, among the s bands, which pull its lower mark down to −8.8 eV, and can pull its centre too, which comes out at −2.75 eV, so neither is given as a value."]}, "run_times": {"this_property": ["Our DFT code, r²SCAN+rVV10 single point with density of states (16 atoms, 36 k-points, 392-point k-mesh for the density of states): 47 s on 16 vCPUs (AMD EPYC)."]}}